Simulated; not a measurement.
{"formula": "Ba2Zn4InSn3", "space_group": "P-4m2", "property": "plasma frequency and Fermi velocity", "method": {"name": "r²SCAN", "program": "The DFT code and BoltzTraP2 26.3.1", "known_error": "In our tests on 28 metals, its plasma frequencies missed the measured ones by 13% in the median and were mostly too high, most of all in the magnets Fe and FeSn, at 1.7 and 2.6 times the measured."}, "notes": ["BoltzTraP2 interpolated the bands from 1350 irreducible k-points. The sums over the Fermi surface are at 300 K, without spin–orbit coupling. The plasma frequency is Drude's, unscreened. All electrons are taken to have one mean free path λ, which isn't calculated. Correlations that make electrons heavier are left out."], "values": {"plasma_frequency_eV": 3.86, "rms_fermi_velocity_1e5_m_per_s": 7.54, "resistivity_times_mean_free_path_1e-16_ohm_m2": 28.6, "lowest_plasma_frequency_eV": 1.66, "highest_plasma_frequency_eV": 4.58, "resistivity_times_mean_free_path_along_best_axis_1e-16_ohm_m2": 21.3, "resistivity_times_mean_free_path_along_worst_axis_1e-16_ohm_m2": 90.2}, "structure": {"cell": {"a": 4.711, "c": 11.45}, "sites": [["Ba", "2g", 0, 0.5, 0.2412], ["Zn", "1a", 0, 0, 0], ["Zn", "1b", 0.5, 0.5, 0], ["Zn", "2g", 0, 0.5, 0.6366], ["In", "1c", 0.5, 0.5, 0.5], ["Sn", "1d", 0, 0, 0.5], ["Sn", "2g", 0, 0.5, 0.872]], "relaxed_in": "r²SCAN", "starting_structure": "a calculated one from the Alexandria database"}, "ground_state": {"method": "r²SCAN", "program": "dft", "energy_above_hull_meV_per_atom": 0, "magnetic_order": "none"}, "notes_on_the_results": {"notes": ["The plasma frequency is 4.58 eV in the ab plane and 1.66 along c, with a root mean square of 3.86. On their own k-mesh, these sums have 0.25 states per eV and atom at the Fermi level.", "The resistivity times λ is 21.3 × 10⁻¹⁶ Ω m² in the ab plane and 90.2 along c, with a harmonic mean of 28.6."]}, "run_times": {"this_property": ["r²SCAN single point with band energies (10 atoms, 196 k-points, bands at 40 k-points): 29 s on 4 vCPUs (AMD EPYC).", "r²SCAN single point with band energies, 8 runs (10 atoms, 196 k-points): from 13 s (bands at 92 k-points) to 64 s (bands at 1,350 k-points) on 16 vCPUs (AMD EPYC), summing to 4.4 min.", "BoltzTraP2, band interpolation and Boltzmann transport, 5 runs (10 atoms): from 4 s (4 bands, 40 irreducible k-points) to 17 s (5 bands, 1,350 irreducible k-points) on 4 vCPUs (AMD EPYC), summing to 38 s.", "Together these used 75 vCPU-minutes."]}}